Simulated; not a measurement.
{"material": "Ag(111) on Sr₂TiO₄(001) (K₂NiF₄ structure)", "family": "metal films on oxides and halides", "design": {"metal": "Ag(111)", "substrate": "Sr2TiO4(001)"}, "interface": "Ag(111) on Sr₂TiO₄(001) (K₂NiF₄ structure)", "metal_structure": "fcc", "model": "A clean film on a clean face, at 0 K. It is strained to a common cell with at least six of its atoms to a layer, and never to a smaller one or a multiple of that, even where the two lattices match, so it usually meets the face at many different sites. The work of adhesion is the work to part them, or twice the metal's surface energy if that is less. The contact angle follows from it by the Young–Dupré equation.", "method": "r²SCAN+rVV10 with PAW at 450 eV, in the DFT code. The learned potential PET-MAD searched for the face's reconstruction and the film's placing, and DFT relaxed the lowest that it found, with the ceramic's lower half held and the film's outer layers rigid. There is no dipole correction. Each material's crystal and surface energy, and an insulator's band edges, were calculated once beforehand, and aren't among this design's timed runs.", "check_against_measurements": {"summary": "The work of adhesion was compared with published wetting, mostly read at second hand (Harding 1970, Ogino 1973, Li 1992, Gladkikh 2015, and others). Nearly all is of liquid drops, whose works were divided by 0.78, the median ratio of the liquids' measured tensions to the calculated surface energies. On 46 pairs, changes were 0.73 J/m² off, against 0.84 for predicting none, but changes of substrate alone were no better than predicting none, and Fe, Co and Ni on silica came out about 1 J/m² too low. So the least change is supported only for a change of metal. A single contact angle, fitted to all pairs, does better, at 0.60. Pairs that reacted in the laboratory were left out, though some are allowed here, such as Ti on MgO. The angle was not scored, and the height and the barrier are unchecked. Three pairs that were found later, on Y₂O₃ and BaTiO₃, were missed by 0.4 to 0.6 J/m², and leave those figures nearly as they are. Only 16 of the listed crystals were compared, so the rest are unchecked, as are films of Sb, Bi and compounds.", "properties": {"work of adhesion": {"bar": "missed, with an error in a change of 0.73 J/m² where at most 0.45 was allowed, and 73% of signs right where 80% were needed", "least_change_taken_as_resolved": "0.8 J/m²"}}, "failed": {"a work of adhesion's change between two substrates": "an error in a change of 0.68 J/m², against a bar of 0.45 and 0.60 for predicting no change"}}, "warnings": ["There is no Hubbard U, and no spin unless the metal is a magnet, so electrons that pass to the oxide's cations are poorly described."], "work_of_adhesion_J_per_m2": 0.71, "work_to_part_J_per_m2": 0.71, "work_to_part_before_sides_relax_J_per_m2": 0.81, "work_to_part_by_PET_MAD_J_per_m2": 0.38, "given_back_as_sides_relax_J_per_m2": {"film": 0.07, "ceramic": 0.02}, "contact_angle_degrees": 115, "metal_surface_energy_J_per_m2": 1.24, "ceramic_surface_energy_mean_of_both_faces_J_per_m2": 0.91, "first_layer_above_highest_ceramic_atom_angstrom": 2.72, "first_layer_to_nearest_ceramic_atom": {"Ag–O": {"least_angstrom": 2.47, "mean_angstrom": 3.17, "film_atoms": 12, "film_atoms_near_the_least": 3, "near_means_within_angstrom": 0.35}, "Ag–Sr": {"least_angstrom": 3.13, "mean_angstrom": 3.35, "film_atoms": 12, "film_atoms_near_the_least": 10, "near_means_within_angstrom": 0.35}, "Ag–Ti": {"least_angstrom": 4.52, "mean_angstrom": 4.99, "film_atoms": 12, "film_atoms_near_the_least": 4, "near_means_within_angstrom": 0.35}}, "in_the_top_angstrom_of_a_cell_of_the_bare_face": "1 O and 1 Sr", "area_angstrom2": 90.1, "film_principal_strains": [0.0573, -0.0127], "angle_as_laid_between_film_shortest_in_plane_bond_and_face_shortest_repeat_degrees": 0.0, "k_mesh": [3, 3, 1], "electron_barrier_with_HSE06_edges_eV": 1.35, "ceramic_HSE06_gap_on_its_mesh_eV": 3.54, "barrier_range_over_the_middle_atoms_eV": 0.32, "barrier_definition": "The bulk's HSE06 conduction edge, lined up on the electrostatic potential at the slab's middle atoms, less the slab's r²SCAN+rVV10 Fermi level. The range is the span of those atoms' line-ups. That span is between single sites of a thin, relaxed slab, and isn't the mean's error. In 173 test designs the innermost atoms alone moved the mean by at most about 0.25 eV.", "bulk_HSE06_and_r2SCAN_edges_seconds_on_16_CPUs": 85, "crystals": ["Sr₂TiO₄ is indexed in I4/mmm, with a = 3.875 Å, c = 12.558 Å, as DFT relaxed it. It started from the Crystallography Open Database's entry 1517788, which PET-MAD relaxed first."], "structure_relaxed_by_PET_MAD": {"cell_angstrom": [[3.875, 7.75, 0.0], [-7.75, 7.75, 0.0], [0.0, 0.0, 31.211]], "elements": ["O", "O", "O", "O", "O", "O", "Sr", "Sr", "Sr", "Sr", "Sr", "Sr", "Ti", "Ti", "Ti", "Ti", "Ti", "Ti", "O", "O", "O", "O", "O", "O", "O", "O", "O", "O", "O", "O", "Sr", "Sr", "Sr", "Sr", "Sr", "Sr", "O", "O", "O", "O", "O", "O", "O", "O", "O", "O", "O", "O", "Sr", "Sr", "Sr", "Sr", "Sr", "Sr", "Ti", "Ti", "Ti", "Ti", "Ti", "Ti", "O", "O", "O", "O", "O", "O", "O", "O", "O", "O", "O", "O", "Sr", "Sr", "Sr", "Sr", "Sr", "Sr", "O", "O", "O", "O", "O", "O", "Ag", "Ag", "Ag", "Ag", "Ag", "Ag", "Ag", "Ag", "Ag", "Ag", "Ag", "Ag", "Ag", "Ag", "Ag", "Ag", "Ag", "Ag", "Ag", "Ag", "Ag", "Ag", "Ag", "Ag", "Ag", "Ag", "Ag", "Ag", "Ag", "Ag", "Ag", "Ag", "Ag", "Ag", "Ag", "Ag", "Ag", "Ag", "Ag", "Ag", "Ag", "Ag", "Ag", "Ag", "Ag", "Ag", "Ag", "Ag"], "positions_angstrom": [[-3.874, 3.878, 5.5], [-3.874, 7.753, 5.5], [-3.874, 11.628, 5.5], [0.001, 0.003, 5.5], [0.001, 3.878, 5.5], [0.001, 7.753, 5.5], [-1.941, 5.809, 5.659], [-1.941, 9.684, 5.659], [-1.941, 13.558, 5.659], [-5.816, 9.684, 5.659], [1.934, 5.809, 5.659], [1.934, 9.684, 5.659], [-0.001, 11.623, 7.447], [-3.876, 7.748, 7.447], [-3.876, 11.623, 7.447], [-3.876, 15.498, 7.447], [-0.001, 3.873, 7.447], [-0.001, 7.748, 7.447], [-1.939, 3.872, 7.456], [-1.939, 7.747, 7.456], [-1.939, 11.622, 7.456], [-5.814, 7.747, 7.456], [1.936, 3.872, 7.456], [1.936, 7.747, 7.456], [-3.879, 5.811, 7.457], [-3.879, 9.686, 7.457], [-3.879, 13.561, 7.457], [-0.004, 1.936, 7.457], [-0.004, 5.811, 7.457], [-0.004, 9.686, 7.457], [-1.938, 5.812, 9.307], [-1.938, 9.687, 9.307], [-5.812, 5.812, 9.307], [-5.812, 9.687, 9.307], [1.938, 5.812, 9.307], [-1.938, 1.938, 9.307], [-3.875, 3.875, 9.466], [-3.875, 7.75, 9.466], [-3.875, 11.625, 9.466], [0.0, 0.0, 9.466], [0.0, 3.875, 9.466], [0.0, 7.75, 9.466], [-1.925, 5.812, 11.785], [-1.933, 9.694, 11.782], [-5.809, 5.82, 11.806], [-5.808, 9.67, 11.791], [1.948, 5.836, 11.806], [-1.93, 1.919, 11.796], [-3.87, 3.87, 11.948], [-3.872, 7.757, 11.95], [-3.871, 11.617, 11.949], [0.001, 0.01, 11.953], [0.001, 3.874, 11.949], [0.006, 7.756, 11.95], [-1.934, 5.816, 13.8], [-1.933, 9.689, 13.807], [-5.813, 5.814, 13.804], [-5.813, 9.689, 13.816], [1.945, 5.817, 13.81], [-1.932, 1.942, 13.819], [-3.873, 5.813, 13.797], [-3.871, 9.684, 13.796], [-3.866, 13.565, 13.794], [0.005, 1.935, 13.789], [0.014, 5.818, 13.809], [0.01, 9.687, 13.791], [-1.929, 3.879, 13.772], [-1.931, 7.75, 13.774], [-1.932, 11.625, 13.789], [-5.806, 7.747, 13.829], [1.944, 3.878, 13.769], [1.945, 7.752, 13.846], [0.006, 11.635, 15.612], [-3.854, 7.742, 15.631], [-3.878, 11.614, 15.614], [3.885, 7.755, 15.651], [0.008, 3.893, 15.615], [-0.02, 7.761, 15.635], [-1.938, 5.824, 15.735], [-1.92, 9.666, 15.733], [-5.822, 5.781, 15.783], [-5.826, 9.725, 15.749], [1.983, 5.768, 15.779], [-1.922, 1.996, 15.762], [-7.142, 20.879, 18.688], [-5.535, 18.205, 18.536], [-3.909, 15.66, 18.85], [-10.04, 20.914, 18.4], [-8.442, 18.263, 18.709], [-6.817, 15.664, 18.802], [-5.289, 13.16, 18.427], [-11.314, 18.267, 18.742], [-5.848, 23.454, 18.741], [-4.286, 20.857, 18.707], [-2.575, 18.218, 18.586], [-8.759, 23.452, 18.796], [-7.311, 22.534, 21.061], [-5.727, 19.926, 21.004], [-4.118, 17.421, 21.016], [-10.205, 22.512, 21.061], [-8.67, 19.988, 20.971], [-7.005, 17.39, 21.037], [-5.388, 14.753, 21.065], [-11.55, 20.027, 20.906], [-9.913, 17.389, 21.069], [-8.302, 14.775, 21.066], [-2.789, 19.949, 20.955], [-8.962, 25.162, 21.056], [-7.52, 24.224, 23.358], [-5.905, 21.641, 23.358], [-4.29, 19.058, 23.358], [-2.676, 16.475, 23.358], [-8.811, 21.641, 23.358], [-7.197, 19.058, 23.358], [-5.582, 16.475, 23.358], [-3.968, 13.891, 23.358], [-10.103, 19.058, 23.358], [-8.488, 16.475, 23.358], [-6.874, 13.891, 23.358], [-5.259, 11.308, 23.358], [-7.304, 20.78, 25.711], [-5.69, 18.197, 25.711], [-4.075, 15.614, 25.711], [-10.21, 20.78, 25.711], [-8.596, 18.197, 25.711], [-6.981, 15.614, 25.711], [-5.367, 13.03, 25.711], [-11.502, 18.197, 25.711], [-6.013, 23.363, 25.711], [-4.398, 20.78, 25.711], [-2.784, 18.197, 25.711], [-8.919, 23.363, 25.711]]}, "structure_relaxed_by_DFT": {"cell_angstrom": [[3.875, 7.75, 0.0], [-7.75, 7.75, 0.0], [0.0, 0.0, 31.211]], "elements": ["O", "O", "O", "O", "O", "O", "Sr", "Sr", "Sr", "Sr", "Sr", "Sr", "Ti", "Ti", "Ti", "Ti", "Ti", "Ti", "O", "O", "O", "O", "O", "O", "O", "O", "O", "O", "O", "O", "Sr", "Sr", "Sr", "Sr", "Sr", "Sr", "O", "O", "O", "O", "O", "O", "O", "O", "O", "O", "O", "O", "Sr", "Sr", "Sr", "Sr", "Sr", "Sr", "Ti", "Ti", "Ti", "Ti", "Ti", "Ti", "O", "O", "O", "O", "O", "O", "O", "O", "O", "O", "O", "O", "Sr", "Sr", "Sr", "Sr", "Sr", "Sr", "O", "O", "O", "O", "O", "O", "Ag", "Ag", "Ag", "Ag", "Ag", "Ag", "Ag", "Ag", "Ag", "Ag", "Ag", "Ag", "Ag", "Ag", "Ag", "Ag", "Ag", "Ag", "Ag", "Ag", "Ag", "Ag", "Ag", "Ag", "Ag", "Ag", "Ag", "Ag", "Ag", "Ag", "Ag", "Ag", "Ag", "Ag", "Ag", "Ag", "Ag", "Ag", "Ag", "Ag", "Ag", "Ag", "Ag", "Ag", "Ag", "Ag", "Ag", "Ag"], "positions_angstrom": [[-3.874, 3.878, 5.5], [-3.874, 7.753, 5.5], [-3.874, 11.628, 5.5], [0.001, 0.003, 5.5], [0.001, 3.878, 5.5], [0.001, 7.753, 5.5], [-1.941, 5.809, 5.659], [-1.941, 9.684, 5.659], [-1.941, 13.558, 5.659], [-5.816, 9.684, 5.659], [1.934, 5.809, 5.659], [1.934, 9.684, 5.659], [-0.001, 11.623, 7.447], [-3.876, 7.748, 7.447], [-3.876, 11.623, 7.447], [-3.876, 15.498, 7.447], [-0.001, 3.873, 7.447], [-0.001, 7.748, 7.447], [-1.939, 3.872, 7.456], [-1.939, 7.747, 7.456], [-1.939, 11.622, 7.456], [-5.814, 7.747, 7.456], [1.936, 3.872, 7.456], [1.936, 7.747, 7.456], [-3.879, 5.811, 7.457], [-3.879, 9.686, 7.457], [-3.879, 13.561, 7.457], [-0.004, 1.936, 7.457], [-0.004, 5.811, 7.457], [-0.004, 9.686, 7.457], [-1.938, 5.812, 9.307], [-1.938, 9.687, 9.307], [-5.812, 5.812, 9.307], [-5.812, 9.687, 9.307], [1.938, 5.812, 9.307], [-1.938, 1.938, 9.307], [-3.875, 3.875, 9.466], [-3.875, 7.75, 9.466], [-3.875, 11.625, 9.466], [0.0, 0.0, 9.466], [0.0, 3.875, 9.466], [0.0, 7.75, 9.466], [-1.934, 5.809, 11.78], [-1.936, 9.694, 11.774], [-5.816, 5.817, 11.801], [-5.814, 9.672, 11.782], [1.941, 5.835, 11.803], [-1.935, 1.918, 11.79], [-3.867, 3.857, 11.927], [-3.865, 7.76, 11.928], [-3.872, 11.598, 11.927], [-0.001, 0.018, 11.931], [-0.007, 3.863, 11.928], [-0.004, 7.759, 11.93], [-1.936, 5.81, 13.783], [-1.934, 9.68, 13.797], [-5.812, 5.805, 13.755], [-5.812, 9.683, 13.798], [1.943, 5.809, 13.765], [-1.934, 1.938, 13.8], [-3.884, 5.811, 13.792], [-3.876, 9.681, 13.779], [-3.872, 13.563, 13.782], [-0.001, 1.932, 13.773], [0.011, 5.814, 13.802], [0.007, 9.682, 13.781], [-1.935, 3.875, 13.761], [-1.936, 7.746, 13.761], [-1.936, 11.626, 13.779], [-5.811, 7.741, 13.814], [1.939, 3.878, 13.758], [1.939, 7.746, 13.835], [0.003, 11.628, 15.583], [-3.863, 7.736, 15.599], [-3.878, 11.621, 15.569], [3.884, 7.736, 15.599], [0.008, 3.879, 15.576], [-0.014, 7.744, 15.602], [-1.948, 5.818, 15.729], [-1.926, 9.665, 15.722], [-5.842, 5.776, 15.813], [-5.836, 9.725, 15.74], [1.985, 5.759, 15.805], [-1.924, 2.0, 15.768], [-7.152, 20.891, 18.546], [-5.538, 18.206, 18.385], [-3.919, 15.687, 18.721], [-10.037, 20.939, 18.242], [-8.441, 18.269, 18.6], [-6.832, 15.691, 18.677], [-5.333, 13.194, 18.256], [-11.301, 18.279, 18.618], [-5.856, 23.467, 18.604], [-4.318, 20.873, 18.557], [-2.567, 18.222, 18.47], [-8.757, 23.477, 18.668], [-7.316, 22.532, 20.873], [-5.74, 19.927, 20.818], [-4.128, 17.437, 20.837], [-10.212, 22.52, 20.873], [-8.689, 20.001, 20.793], [-7.013, 17.398, 20.867], [-5.395, 14.756, 20.876], [-11.567, 20.054, 20.716], [-9.923, 17.388, 20.894], [-8.31, 14.773, 20.878], [-2.801, 19.964, 20.767], [-8.967, 25.177, 20.878], [-7.516, 24.219, 23.134], [-5.902, 21.636, 23.134], [-4.287, 19.053, 23.134], [-2.673, 16.469, 23.134], [-8.808, 21.636, 23.134], [-7.194, 19.053, 23.134], [-5.579, 16.469, 23.134], [-3.964, 13.886, 23.134], [-10.1, 19.053, 23.134], [-8.485, 16.469, 23.134], [-6.871, 13.886, 23.134], [-5.256, 11.303, 23.134], [-7.301, 20.775, 25.487], [-5.686, 18.192, 25.487], [-4.072, 15.608, 25.487], [-10.207, 20.775, 25.487], [-8.593, 18.192, 25.487], [-6.978, 15.608, 25.487], [-5.364, 13.025, 25.487], [-11.499, 18.192, 25.487], [-6.009, 23.358, 25.487], [-4.395, 20.775, 25.487], [-2.78, 18.192, 25.487], [-8.916, 23.358, 25.487]]}, "run_times": ["search of a film's placings with PET-MAD (132 atoms): 72 s on 16 vCPUs (AMD EPYC).", "r²SCAN+rVV10 relaxation of a slab, 5 runs (48 to 132 atoms): 74 to 753 s each on 16 vCPUs (AMD EPYC, Intel Xeon).", "r²SCAN+rVV10 levels of a slab (132 atoms): 144 s on 16 vCPUs (AMD EPYC)."]}